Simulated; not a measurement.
{"reaction": "[GeMe2]2 → 2 GeMe2", "what": "Splitting the dimer of dimethylgermanium, in the gas", "ligands": {"Me": "methyl"}, "about": "Each species is calculated as one uncharged molecule in vacuum, in its lowest form found, whatever its form in a real solid, liquid or vapour. Molecules are chosen to fill series, and some have never been made.", "series": ["Splitting the dimer of MMe2, in the gas", "Splitting the dimer of GeZ2, in the gas"], "method": {"program": "The DFT code, in Gaussian basis sets, with all electrons and scalar relativity (X2C).", "structures": "Shapes, conformers and spins were searched with the learned potential OrbMol-v2. The lowest few of each spin were then relaxed in PBE0-D3(BJ), which also gave the harmonic vibrations. That used x2c-TZVPPall on C and H, and the energies' basis on other atoms.", "energies": "Single points on those structures, each with a search for lower electronic states, in x2c-TZVPPall (quadruple zeta from K on) with added diffuse functions, and with no counterpoise correction. Open shells are unrestricted, and so is a singlet where that lowers it. Each species has the spin that is lowest in ωB97M-V, which is the main method. ωB97M(2) is a double hybrid.", "CCSD(T)": "On restricted Hartree–Fock orbitals, in x2c-TZVPPall, plus MP2's change on going to x2c-QZVPPall with added diffuse functions. Hf to Hg instead have cc-pwCVTZ-PP and cc-pwCVQZ-PP, with core potentials. The valence is correlated, with any shells just under it, and the rest is frozen. It isn't extrapolated to a complete basis.", "thermal_terms": "An ideal gas at 1 bar, of rigid rotors with PBE0-D3(BJ)'s unscaled harmonic vibrations. The entropy of modes under about 100 cm⁻¹ is damped by Grimme's formula. Only one conformer counts, so entropies and free energies of floppy molecules are rough. All the methods share these terms, and the spin–orbit shift.", "charges_and_bond_orders": "Intrinsic charges and spin populations come from the DFT code's own form of intrinsic atomic orbitals, and bond orders are Wiberg–Mayer indices in similar orbitals.", "spin_orbit_coupling": "Only degenerate radicals' first-order lowering is counted, from their PBE0 orbitals, or for a free atom from the DFT code's built-in PBE atom."}, "check_against_measurements": "This reaction counts as unchecked, as the check had too few cases like it. On 20 measured enthalpies of splitting dimers (halides of Li, Na, K, Al, Ga, In, Sn and Fe, and Al2Me6), ωB97M-V is off by a mean of 5 kJ/mol (3.1%), and passes the marks that were set beforehand.", "check_of_the_search": "Of 139 random reactions that were searched again, with 2.5 times the effort and other random starts, 0 of 263 species and 2 of 32 saddles came out over 4 kJ/mol lower. The largest fall in a barrier was 41 kJ/mol (13%). The reaction enthalpies moved by a mean of 0.1 kJ/mol (0.04%). That leaves out 1 whose repeat hadn't ended.", "doubts": ["Some of these results are doubtful; see the notes after them."], "products_less_reactants": {"enthalpy_at_298_K_kJ_per_mol": {"ωB97M-V": 127.9, "PBE0-D3(BJ)": 167.3, "r²SCAN-D4": 177.8, "ωB97M(2)": 150.1, "CCSD(T)": 161.1}, "agreement": "The 5 values agree on its sign. They span 50 kJ/mol, or 39% of ωB97M-V's.", "its_parts_kJ_per_mol": {"ωB97M-V electronic energy": 141.6, "spin–orbit shift": 0.0, "PBE0-D3(BJ) zero-point energy": -14.8, "heating to 298 K": 1.1}, "PBE0-D3(BJ)_entropy_at_298_K_J_per_mol_K": 173, "ωB97M-V_Gibbs_energy_at_1_bar_kJ_per_mol": {"298 K": 76, "500 K": 41, "700 K": 7}, "D3(BJ)_dispersion's_part_of_PBE0's_value_kJ_per_mol": 10.7}, "ceilings_on_the_rate": {"method": "A rough ceiling, as no path was searched: the equilibrium constant, times the rate at which the two products would rejoin if every collision of hard spheres 5 Å across did so, and at most kT/h. A barrier to rejoining, a change of spin or the need to line up makes the real rate lower, perhaps by powers of ten. It's the forward rate alone, in the high-pressure limit, so a small molecule at a reactor's pressure can be far slower, and a surface far faster. The rates aren't checked against measurements, and an error of 10 kJ/mol changes one 8-fold at 300 °C. The methods share their entropies, whose error can be tenfold too, and isn't in the spread.", "200 °C": {"log10_of_the_rate_per_s": {"ωB97M-V": 4.4, "PBE0-D3(BJ)": 0.0, "r²SCAN-D4": -1.1, "ωB97M(2)": 1.9, "CCSD(T)": 0.7}, "spread_across_methods_in_powers_of_ten": 5.5, "in_ωB97M-V": {"set_by": "the products' parting", "ΔH_kJ_per_mol": 127, "log10_of_the_prefactor_of_exp(−ΔH/RT)_per_s": 18.4}}, "300 °C": {"log10_of_the_rate_per_s": {"ωB97M-V": 6.8, "PBE0-D3(BJ)": 3.2, "r²SCAN-D4": 2.3, "ωB97M(2)": 4.8, "CCSD(T)": 3.8}, "spread_across_methods_in_powers_of_ten": 4.5, "in_ωB97M-V": {"set_by": "the products' parting", "ΔH_kJ_per_mol": 126, "log10_of_the_prefactor_of_exp(−ΔH/RT)_per_s": 18.3}}, "400 °C": {"log10_of_the_rate_per_s": {"ωB97M-V": 8.5, "PBE0-D3(BJ)": 5.4, "r²SCAN-D4": 4.6, "ωB97M(2)": 6.8, "CCSD(T)": 5.9}, "spread_across_methods_in_powers_of_ten": 3.9, "in_ωB97M-V": {"set_by": "the products' parting", "ΔH_kJ_per_mol": 125, "log10_of_the_prefactor_of_exp(−ΔH/RT)_per_s": 18.2}}}, "species": [{"species": "[GeMe2]2", "name": "dimethylgermanium dimer", "formula": "C4H12Ge2", "spin": "singlet", "starts_relaxed": {"by the learned potential": 48, "by DFT, until clearly higher": 1}, "in_PBE0-D3(BJ)": {"bonds_to_the_centre": [{"ligand": "Me", "count": 4, "distances_Å": {"Ge–C": 1.964}, "bond_order": 0.94, "relaxed_force_constant_N_per_m": 233, "ligand's_intrinsic_charge_e": -0.22}], "angles_degrees": {"C–Ge–C": [108]}, "distance_between_the_centres_Å": 2.292, "bond_order_between_the_centres": 1.64, "centre's_charge_e": {"intrinsic": 0.43, "Bader": 0.72}, "dipole_moment_D": 0.0, "highest_filled_level_eV": -5.22, "orbital_gap_eV": 3.6, "zero_point_energy_kJ_per_mol": 383.8, "entropy_at_298_K_J_per_mol_K": 449, "strongest_harmonic_infrared_bands_[cm⁻¹,km/mol]": [[564, 66], [595, 48], [846, 151], [1455, 35], [3054, 44]], "atoms_Å": "Ge 0.000 0.000 0.000; C 0.162 -1.957 -0.015; H 1.037 -2.276 0.550; H -0.727 -2.392 0.445; H 0.239 -2.329 -1.037; C -1.344 0.500 -1.342; H -1.319 1.572 -1.530; H -2.334 0.234 -0.969; H -1.172 -0.034 -2.278; Ge 1.952 1.202 0.012; C 1.790 3.160 0.027; H 0.919 3.478 -0.543; H 2.682 3.594 -0.430; H 1.709 3.533 1.048; C 3.294 0.702 1.356; H 3.276 -0.371 1.541; H 4.284 0.975 0.987; H 3.116 1.231 2.293"}}, {"species": "GeMe2", "name": "dimethylgermanium", "formula": "C2H6Ge", "spin": "singlet", "spins_tried": ["singlet", "triplet"], "starts_relaxed": {"by the learned potential": 22, "by DFT, until clearly higher": 2}, "in_PBE0-D3(BJ)": {"bonds_to_the_centre": [{"ligand": "Me", "count": 2, "distances_Å": {"Ge–C": 1.991}, "bond_order": 0.97, "relaxed_force_constant_N_per_m": 212, "ligand's_intrinsic_charge_e": -0.27}], "angles_degrees": {"C–Ge–C": [95]}, "centre's_charge_e": {"intrinsic": 0.53, "Bader": 0.86}, "dipole_moment_D": 0.82, "highest_filled_level_eV": -6.09, "orbital_gap_eV": 3.9, "zero_point_energy_kJ_per_mol": 184.5, "entropy_at_298_K_J_per_mol_K": 311, "strongest_harmonic_infrared_bands_[cm⁻¹,km/mol]": [[538, 50], [549, 34], [1225, 24], [3104, 26], [3148, 24]], "atoms_Å": "Ge 0.000 0.000 0.000; C 1.918 0.529 -0.061; H 2.448 -0.095 -0.789; H 2.378 0.336 0.914; H 2.061 1.577 -0.321; C 0.344 -1.897 0.493; H 0.958 -2.365 -0.284; H -0.571 -2.475 0.617; H 0.923 -1.940 1.422"}}], "notes_on_the_results": {"doubts": ["ωB97M-V's reaction energy is 33 kJ/mol below CCSD(T)'s 175 (both electronic), so the main value is unsure.", "In PBE0-D3(BJ), GeMe2 keeps 1 stray imaginary mode, of up to 72i cm⁻¹, which pushing the atoms that way didn't remove."], "remarks": ["The dimer is held by a bond between its centres, with no bridge."]}, "run_times": ["search over shapes, conformers and spins, with the learned potential OrbMol-v2, 2 runs (9 to 18 atoms): 35 to 116 s each on 4 vCPUs (AMD EPYC).", "PBE0-D3(BJ) relaxations and vibrations, in the DFT code (18 atoms): 150 s on 8 vCPUs (AMD EPYC).", "single points in four functionals, with PBE0's charges and bond orders, in the DFT code (18 atoms): 181 s on 8 vCPUs (AMD EPYC).", "PBE0-D3(BJ) relaxations and vibrations, in the DFT code (9 atoms): 78 s on 4 vCPUs (AMD EPYC).", "single points in four functionals, with PBE0's charges and bond orders, in the DFT code (9 atoms): 77 s on 4 vCPUs (AMD EPYC).", "CCSD(T) in a triple-zeta basis, and MP2 in a quadruple-zeta one, in the DFT code (18 atoms): 301 s on 16 vCPUs (AMD EPYC).", "CCSD(T) in a triple-zeta basis, and MP2 in a quadruple-zeta one, in the DFT code (9 atoms): 21 s on 8 vCPUs (AMD EPYC)."]}